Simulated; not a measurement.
{"series": "The ions of ZrF₃₋ₙ(NH2)ₙ, in the gas", "what_changes": "the number of F ligands that NH2 replaces, n", "about": "These values are gathered from the members' own records, and the series may have further members that aren't given here. A pair of members is compared in the methods that have both. The methods disagree on it if two put it in opposite orders, each by more than any stated margin, and it's otherwise too close to tell if one is within that margin. Signs are counted likewise. A percentage is null where the mean size is within the margin. Agreement between methods doesn't show that they're right.", "quantities": [{"quantity": "the vertical ionisation energy, in eV", "methods_and_checks": ["Single points in PySCF, in a triple-zeta basis with diffuse functions (quadruple zeta for CCSD(T)), on ωB97X-D3(BJ) structures, with a shared spin–orbit shift and, unless the value is vertical, zero-point energy. A member may never have been made. The check that follows covers only the members that are marked as within it. On 24 measured vertical ionisation energies of transition metals' compounds (d⁰ and d¹⁰ halides and oxides, metallocenes and two carbonyls), ωB97M-V is off by a mean of 0.22 eV (2.3%), which passes the limit of 5% that was set beforehand, as do its trends."], "members": [{"member": "ZrF3", "note": "It's within the check.", "ωB97M-V": 8.15, "PBE0-D3(BJ)": 8.24, "r²SCAN-D4": 8.16, "B2GP-PLYP-D3(BJ)": 8.19, "CCSD(T)": 8.19}, {"member": "ZrF2(NH2)", "ωB97M-V": 7.21, "PBE0-D3(BJ)": 7.27, "r²SCAN-D4": 7.22, "B2GP-PLYP-D3(BJ)": 7.22, "CCSD(T)": 7.24}, {"member": "Zr(NH2)3", "ωB97M-V": 5.79, "PBE0-D3(BJ)": 5.81, "r²SCAN-D4": 5.8, "B2GP-PLYP-D3(BJ)": 5.77, "CCSD(T)": 5.85}], "agreement": {"margin": 0.05, "all methods": {"on_each_member's_sign": {"agree": 3, "disagree": 0}, "on_each_pair's_order": {"agree": 3, "disagree": 0}}, "PBE0-D3(BJ) against ωB97M-V": {"on_each_member's_sign": {"agree": 3, "disagree": 0}, "on_each_pair's_order": {"agree": 3, "disagree": 0}, "mean_difference": 0.0567, "mean_absolute_difference_as_percent_of_the_mean_size": 0.8, "mean_absolute_difference_in_changes_between_members_as_percent_of_their_mean_size": 3.0}, "r²SCAN-D4 against ωB97M-V": {"on_each_member's_sign": {"agree": 3, "disagree": 0}, "on_each_pair's_order": {"agree": 3, "disagree": 0}, "mean_difference": 0.01, "mean_absolute_difference_as_percent_of_the_mean_size": 0.1, "mean_absolute_difference_in_changes_between_members_as_percent_of_their_mean_size": 0.0}, "B2GP-PLYP-D3(BJ) against ωB97M-V": {"on_each_member's_sign": {"agree": 3, "disagree": 0}, "on_each_pair's_order": {"agree": 3, "disagree": 0}, "mean_difference": 0.01, "mean_absolute_difference_as_percent_of_the_mean_size": 0.3, "mean_absolute_difference_in_changes_between_members_as_percent_of_their_mean_size": 2.5}, "CCSD(T) against ωB97M-V": {"on_each_member's_sign": {"agree": 3, "disagree": 0}, "on_each_pair's_order": {"agree": 3, "disagree": 0}, "mean_difference": 0.0433, "mean_absolute_difference_as_percent_of_the_mean_size": 0.6, "mean_absolute_difference_in_changes_between_members_as_percent_of_their_mean_size": 1.3}}}, {"quantity": "the adiabatic ionisation energy, in eV", "methods_and_checks": ["Single points in PySCF, in a triple-zeta basis with diffuse functions (quadruple zeta for CCSD(T)), on ωB97X-D3(BJ) structures, with a shared spin–orbit shift and, unless the value is vertical, zero-point energy. A member may never have been made. Each ion has the lowest form that any start reached. Other isomers weren't searched for, and may lie lower. The check that follows covers only the members that are marked as within it. On 23 measured adiabatic ionisation energies of transition metals' compounds (small oxides, carbonyls, Cp compounds and three monofluorides), ωB97M-V is off by a mean of 0.22 eV (2.9%), which passes the limit of 5% that was set beforehand, as do its trends."], "members": [{"member": "ZrF3", "ωB97M-V": 7.88, "PBE0-D3(BJ)": 7.91, "r²SCAN-D4": 7.85, "B2GP-PLYP-D3(BJ)": 7.94, "CCSD(T)": 7.93}, {"member": "ZrF2(NH2)", "ωB97M-V": 7.04, "PBE0-D3(BJ)": 7.07, "r²SCAN-D4": 7.05, "B2GP-PLYP-D3(BJ)": 7.08, "CCSD(T)": 7.1}, {"member": "Zr(NH2)3", "ωB97M-V": 5.72, "PBE0-D3(BJ)": 5.72, "r²SCAN-D4": 5.75, "B2GP-PLYP-D3(BJ)": 5.74, "CCSD(T)": 5.82}], "agreement": {"margin": 0.05, "all methods": {"on_each_member's_sign": {"agree": 3, "disagree": 0}, "on_each_pair's_order": {"agree": 3, "disagree": 0}}, "PBE0-D3(BJ) against ωB97M-V": {"on_each_member's_sign": {"agree": 3, "disagree": 0}, "on_each_pair's_order": {"agree": 3, "disagree": 0}, "mean_difference": 0.02, "mean_absolute_difference_as_percent_of_the_mean_size": 0.3, "mean_absolute_difference_in_changes_between_members_as_percent_of_their_mean_size": 1.4}, "r²SCAN-D4 against ωB97M-V": {"on_each_member's_sign": {"agree": 3, "disagree": 0}, "on_each_pair's_order": {"agree": 3, "disagree": 0}, "mean_difference": 0.00333, "mean_absolute_difference_as_percent_of_the_mean_size": 0.3, "mean_absolute_difference_in_changes_between_members_as_percent_of_their_mean_size": 2.8}, "B2GP-PLYP-D3(BJ) against ωB97M-V": {"on_each_member's_sign": {"agree": 3, "disagree": 0}, "on_each_pair's_order": {"agree": 3, "disagree": 0}, "mean_difference": 0.04, "mean_absolute_difference_as_percent_of_the_mean_size": 0.6, "mean_absolute_difference_in_changes_between_members_as_percent_of_their_mean_size": 1.9}, "CCSD(T) against ωB97M-V": {"on_each_member's_sign": {"agree": 3, "disagree": 0}, "on_each_pair's_order": {"agree": 3, "disagree": 0}, "mean_difference": 0.07, "mean_absolute_difference_as_percent_of_the_mean_size": 1.0, "mean_absolute_difference_in_changes_between_members_as_percent_of_their_mean_size": 2.3}}}, {"quantity": "the adiabatic electron affinity, in eV", "methods_and_checks": ["Single points in PySCF, in a triple-zeta basis with diffuse functions (quadruple zeta for CCSD(T)), on ωB97X-D3(BJ) structures, with a shared spin–orbit shift and, unless the value is vertical, zero-point energy. A member may never have been made. Each ion has the lowest form that any start reached. Other isomers weren't searched for, and may lie lower. The check that follows covers only the members that are marked as within it. On 36 measured adiabatic electron affinities of transition metals' compounds (mostly oxides and carbonyls, with only two halides), ωB97M-V is off by a mean of 0.20 eV (9.8%), which passes the limit of 12% that was set beforehand, as do its trends."], "members": [{"member": "ZrF3", "ωB97M-V": 1.01, "PBE0-D3(BJ)": 0.9, "r²SCAN-D4": 0.83, "B2GP-PLYP-D3(BJ)": 1.02, "CCSD(T)": 1.12}, {"member": "ZrF2(NH2)", "ωB97M-V": 0.61, "PBE0-D3(BJ)": 0.51, "r²SCAN-D4": 0.45, "B2GP-PLYP-D3(BJ)": 0.65, "CCSD(T)": 0.75}, {"member": "Zr(NH2)3", "ωB97M-V": 0.08, "PBE0-D3(BJ)": 0.03, "r²SCAN-D4": -0.01, "B2GP-PLYP-D3(BJ)": 0.2, "CCSD(T)": 0.31}], "agreement": {"margin": 0.05, "all methods": {"on_each_member's_sign": {"agree": 2, "disagree": 0, "too_close_to_tell": 1}, "on_each_pair's_order": {"agree": 3, "disagree": 0}}, "PBE0-D3(BJ) against ωB97M-V": {"on_each_member's_sign": {"agree": 2, "disagree": 0, "too_close_to_tell": 1}, "on_each_pair's_order": {"agree": 3, "disagree": 0}, "mean_difference": -0.0867, "mean_absolute_difference_as_percent_of_the_mean_size": 15.3, "mean_absolute_difference_in_changes_between_members_as_percent_of_their_mean_size": 6.5}, "r²SCAN-D4 against ωB97M-V": {"on_each_member's_sign": {"agree": 2, "disagree": 0, "too_close_to_tell": 1}, "on_each_pair's_order": {"agree": 3, "disagree": 0}, "mean_difference": -0.143, "mean_absolute_difference_as_percent_of_the_mean_size": 25.3, "mean_absolute_difference_in_changes_between_members_as_percent_of_their_mean_size": 9.7}, "B2GP-PLYP-D3(BJ) against ωB97M-V": {"on_each_member's_sign": {"agree": 3, "disagree": 0}, "on_each_pair's_order": {"agree": 3, "disagree": 0}, "mean_difference": 0.0567, "mean_absolute_difference_as_percent_of_the_mean_size": 10.0, "mean_absolute_difference_in_changes_between_members_as_percent_of_their_mean_size": 11.8}, "CCSD(T) against ωB97M-V": {"on_each_member's_sign": {"agree": 3, "disagree": 0}, "on_each_pair's_order": {"agree": 3, "disagree": 0}, "mean_difference": 0.16, "mean_absolute_difference_as_percent_of_the_mean_size": 28.2, "mean_absolute_difference_in_changes_between_members_as_percent_of_their_mean_size": 12.9}}}, {"quantity": "the peak of the total cross section for ionisation by electrons, in Å²", "methods_and_checks": ["The binary-encounter-Bethe (BEB) model, on PySCF's Hartree–Fock orbitals with its threshold moved to DFT's ionisation energy, or on G₀W₀'s levels from ωB97X-D3(BJ). Both have core potentials beyond Ne. On 1 measured peak cross section of a transition metal's compound, BEB on Hartree–Fock's levels is off by 0.30 Å² (2.0%), but that is too few to judge."], "members": [{"member": "ZrF3", "BEB on Hartree–Fock's levels": 6.55, "BEB on G₀W₀'s levels": 7.85}, {"member": "ZrF2(NH2)", "BEB on Hartree–Fock's levels": 8.39, "BEB on G₀W₀'s levels": 9.83}, {"member": "Zr(NH2)3", "BEB on Hartree–Fock's levels": 13.0, "BEB on G₀W₀'s levels": 14.9}], "agreement": {"BEB on G₀W₀'s levels against BEB on Hartree–Fock's levels": {"on_each_member's_sign": {"agree": 3, "disagree": 0}, "on_each_pair's_order": {"agree": 3, "disagree": 0}, "mean_difference": 1.55, "mean_absolute_difference_as_percent_of_the_mean_size": 16.6, "mean_absolute_difference_in_changes_between_members_as_percent_of_their_mean_size": 9.3}}}, {"quantity": "the mean static electronic polarisability, in Å³", "methods_and_checks": ["ωB97M-V without its VV10 term, in PySCF, with all electrons in x2c-TZVPPall and diffuse functions. The polarisability is the electronic part alone, from the dipole in small static fields. The check that follows covers only the members that are marked as within it. On 16 measured polarisabilities (of hydrides, halides, three metallocenes and OsO4), ωB97M-V is off by a mean of 0.31 Å³ (3.6%), which passes the limit of 6% that was set beforehand, as do its trends."], "members": [{"member": "ZrF3", "ωB97M-V": 6.65}, {"member": "ZrF2(NH2)", "ωB97M-V": 8.65}, {"member": "Zr(NH2)3", "ωB97M-V": 12.7}]}]}